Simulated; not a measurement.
{"formula": "Mg2SiO4", "space_group": "Pnma", "property": "point defect", "of": {"defect": "interstitial H"}, "method": {"name": "DD-RSH-CAM supercell at one k-point, with the atoms held where r²SCAN left them after a search in PBEsol, and corrected for its size", "program": "VASP 6.6.1, with our DFT code for the band gap and the permittivities, and pydefect 0.10.1 for the correction", "known_error": "Hydrogen's levels were 0.13 eV from measured ones on average in eight semiconductors, though in wide gaps it came out deep where a shallow state is also seen."}, "notes": ["Charges from +1 to −1 were calculated, in a supercell of 112 atoms whose images lie 11.2 Å apart. There, at one mean-value k-point, away from Γ, VASP relaxed eleven defect structures with PBEsol, and then, with r²SCAN, the best at each charge that the defect held. A relaxation stops, often at its first step in the second functional, once it is predicted to gain under 4 meV more in the first or 8 meV in the second, and that gain is counted. One that runs out of steps may have up to 50 meV left. The size correction (after Kumagai and Oba) uses a static permittivity of 6.7 to 7.2 by axis.", "Only its likeliest places were calculated, so a lower one may have been missed. Only the nearest neighbours are listed, so longer bonds may be left out.", "In our tests on nine oxides of Zn, Cd or main-group metals, DD-RSH-CAM's gap was always wider than the measured one, by 0.7 eV on average. So this gap may be too wide, and levels may lie nearer one edge or both than is given.", "The remaining notes are on the crystal's structure and ground state.", "The gap in r²SCAN is typically 20 to 30% too narrow, by our tests."], "caution": "The crystal's structure or ground state is in some doubt; see the notes after the results.", "values": {"host_band_gap_eV": 9.11, "stable_charges": [1, -1], "transition_levels": [{"charges": "+1/-1", "above_valence_band_eV": 6.21, "below_conduction_band_eV": 2.9}]}, "structure": {"cell": {"a": 10.184, "b": 5.974, "c": 4.752}, "sites": [["Mg", "4a", 0, 0, 0], ["Mg", "4c", 0.2232, 0.25, 0.4913], ["Si", "4c", 0.4062, 0.25, 0.9259], ["O", "4c", 0.0535, 0.25, 0.7221], ["O", "4c", 0.4085, 0.25, 0.2659], ["O", "8d", 0.163, 0.5326, 0.2764]], "relaxed_in": "r²SCAN", "starting_structure": "a measured one from the Crystallography Open Database"}, "ground_state": {"method": "r²SCAN", "program": "our DFT code", "energy_above_hull_meV_per_atom": 0, "magnetic_order": "none"}, "notes_on_the_results": {"notes": ["VASP then ran DD-RSH-CAM on three of the defect's structures and on the perfect cell, with the atoms held. Those are the states that were stable in r²SCAN or might become so, and the hybrid hasn't tested any other charge. The valence-band top is the perfect cell's highest level, moved by r²SCAN's step from its k-point to the true top, and the gap of 9.1 eV is DD-RSH-CAM's by our DFT code. DD-RSH-CAM's share of exact exchange falls from 100% at short range to 37% at long range, which is the inverse of the crystal's electronic permittivity, and is half way between at 0.3 Å.", "As the Fermi level rises through the gap, the defect's charge goes from +1 to −1. (+1/−1) lies 6.21 eV above the valence-band top and 2.90 eV below the conduction-band bottom. It takes more than one electron at once (negative U), and there the charge 0 lies 0.89 eV higher.", "Counting from the valence-band top, the study from r²SCAN's energies, in HSE06's gap of 6.7 eV, has (+1/−1) at 4.42 eV. That puts (+1/−1) 2.28 eV below HSE06's conduction-band bottom.", "At a charge of +1, it has 1 O at 1.05 Å. At a charge of −1, it has 1 Si at 1.56 Å and 1 Mg at 2.01 Å.", "The remaining notes are on the crystal's structure and ground state.", "Only estimates put some other structures of this formula higher, so one may still be lower. They rest partly on a stored DFT result in ABINIT's r²SCAN, shifted by a fit to the scale of our DFT code's r²SCAN, and partly on structures that a learned potential relaxed, and DFT didn't."]}, "run_times": {"this_property": ["Our DFT code, r²SCAN DFPT permittivity and Born charges with their ground state (28 atoms, 36 k-points, further k-points of its own for the field's response): 21 s on 16 vCPUs (AMD EPYC).", "Our DFT code, RPA@r²SCAN dielectric matrix at one q-point with its ground state (28 atoms, 2 k-points, 1,206 empty bands, 150 eV screening cutoff): 28 s on 16 vCPUs (AMD EPYC).", "Our DFT code, DD-RSH-CAM single point (28 atoms, 16 k-points): 45 s on 16 vCPUs (AMD EPYC).", "Our DFT code, r²SCAN single point (28 atoms, 36 k-points): 11 s on 4 vCPUs (AMD EPYC).", "Our DFT code, HSE06 single point (28 atoms, 16 k-points): 35 s on 16 vCPUs (AMD EPYC).", "Our DFT code, r²SCAN single point with band energies (28 atoms, 90 k-points, bands at 4 k-points): 19 s on 4 vCPUs (AMD EPYC).", "Our DFT code, r²SCAN DFPT Γ-point phonons, permittivity and Born charges with their ground state (28 atoms, 36 k-points, further k-points of its own for the field's response): 73 s on 16 vCPUs (Intel Xeon).", "pydefect, finite-size charge corrections, 13 runs: 2 to 3 s each on 4 vCPUs (AMD EPYC), summing to 33 s.", "Its runs, timed or not, include those on the perfect crystal, and the semilocal search for the defect's structures."]}}